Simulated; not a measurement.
{"formula": "Ba2AuP3", "space_group": "Fmmm", "property": "relaxed structure and formation energy", "method": {"name": "r²SCAN+rVV10", "program": "dft", "known_error": "On compounds with a large volume per atom in our tests, it missed measured formation enthalpies by 0.06 eV per atom and volumes by 1.7% on average. Its competing phases and elements may have used any of our builds. Put on one zero, their energies agreed within 0.13 meV per atom in nine of ten, but about one magnetic run in fifty ended in another state."}, "notes": ["A learned potential took the relaxation's first steps, and DFT finished it. No distortion of lower symmetry was looked for, except any that an order of spins or orbitals brings, so the crystal may be unstable against one.", "The values with spin–orbit coupling rest on a further run, with no atom moved and the spins started along c. All the others leave it out.", "The hull is built from a list of measured and predicted phases of these elements, in the same method. Most of those were relaxed by a learned potential and then loosely by DFT, which in a few left the potential's cell as it was.", "In our tests the cohesive energies of 22 transition metals missed by 0.4 eV per atom on average, and a compound carries its elements' errors in proportion.", "The states at the Fermi level are averaged over about 0.1 eV.", "A label such as Ba1 counts that element's sites, in the structure's order.", "The formation energy is relative to bcc Ba, fcc Au and black P (measured enthalpies usually start from red P or else from white P, which lies higher)."], "caution": "Some of these results are doubtful; see the notes after them.", "values": {"formation_energy_eV_per_atom": -0.906, "energy_above_hull_meV_per_atom": 121, "cohesive_energy_eV_per_atom": 4.06, "band_gap_eV": 0.0, "states_at_fermi_level_per_eV_per_atom": 0.33, "unenhanced_sommerfeld_coefficient_mJ_per_K2_per_mol_of_atoms": 0.79, "density_g_per_cm3": 5.92, "volume_Å3_per_atom": 26.39, "magnetic_order": "antiferromagnetic", "kind_of_order_is_decided_in_this_method": false, "net_moment_μB_per_formula_unit": 0.0, "formation_energy_with_spin_orbit_eV_per_atom": -0.914, "band_gap_with_spin_orbit_eV": 0.0, "states_at_fermi_level_with_spin_orbit_per_eV_per_atom": 0.34, "dimensions_of_bonding": 3, "is_polar": false, "nearest_neighbours_Å": {"P–P": 2.13, "Au–P": 2.35, "Ba–P": 3.31}, "neighbours": {"Ba1": "8 P (4 at 3.41 and 4 at 3.51 Å) and 4 Au at 3.50 Å", "Ba2": "10 P (2 at 3.31, 4 at 3.38 and 4 at 3.53 Å) and 2 Au at 3.52 Å", "Au": "3 P (1 at 2.35 and 2 at 2.42 Å) [AuP₃ trigonal plane]", "P1": "1 Au at 2.35 Å and 6 Ba (2 at 3.31 and 4 at 3.41 Å)", "P2": "1 P at 2.13 Å, 1 Au at 2.42 Å (P–P–Au 125°) and 6 Ba (2 at 3.38, 2 at 3.51 and 2 at 3.53 Å)"}, "shortest_distances_of_other_pairs_Å": {"Ba–Ba": 3.76}, "lowest_mixture_of_other_formulas": [{"formula": "BaP2", "space_group": "P2_1/c", "share_of_atoms": 0.5, "formation_energy_eV_per_atom": -1.016, "structure_is_from": "the Materials Project"}, {"formula": "BaAuP", "space_group": "P6_3/mmc", "share_of_atoms": 0.5, "formation_energy_eV_per_atom": -1.039, "structure_is_from": "the Materials Project"}], "energy_above_that_mixture_meV_per_atom": 121}, "structure": {"cell": {"a": 8.813, "b": 9.539, "c": 15.068}, "sites": [["Ba", "8f", 0.25, 0.25, 0.25], ["Ba", "8g", 0.2135, 0, 0], ["Au", "8i", 0, 0, 0.337], ["P", "8i", 0, 0, 0.1809], ["P", "16m", 0, 0.207, 0.4293]], "relaxed_in": "r²SCAN+rVV10", "before_relaxation": {"source": "a calculated one from the Alexandria database", "space_group": "Fmmm", "cell": {"a": 9.014, "b": 9.553, "c": 15.157}, "sites": [["Ba", "8f", 0.25, 0.25, 0.25], ["Ba", "8g", 0.2171, 0, 0], ["Au", "8i", 0, 0, 0.3357], ["P", "8i", 0, 0, 0.1788], ["P", "16m", 0, 0.2101, 0.4288]]}}, "notes_on_the_results": {"notes": ["Through its 8 P, Ba1 shares faces with 6 Ba, edges with 6 Ba and 4 Au, and corners with 8 Ba. Through its 10 P, Ba2 shares faces with 8 Ba, edges with 8 Ba and 2 Au, and corners with 4 Ba and 6 Au. Through its 3 P, Au shares edges with 6 Ba, and corners with 6 Ba.", "Another structure of this formula, one built by analogy with a form of Ba₂PdP₃, in space group P2_1/c, lies 121 meV per atom below the crystal. That structure has a formation energy of −1.027 eV per atom and 25.6 Å³ per atom, and is listed with 24 atoms in its primitive cell. On its own mesh of k-points, that structure's gap is 0.5 eV in r²SCAN+rVV10 (a full calculation, which looks between those k-points, may find it up to 1 eV narrower, or closed).", "The magnetic order is undecided, since the lowest states are too close to rank with confidence. Only some starts reach its moments, and DFT often gives such a metal moments that the real one lacks, so this one's may not be real."]}, "run_times": {"relaxation_and_ground_state": ["The learned potential PET-MAD, first guess at the structure, which DFT may not use (12 atoms): 13 s on 4 vCPUs (AMD EPYC).", "r²SCAN+rVV10 single point, 2 runs (12 atoms): 19 s (128 k-points, light settings) and 21 s (32 k-points, spin-polarised) on 4 vCPUs (Intel Xeon).", "r²SCAN+rVV10 single point, 14 runs: from 5 s (12 atoms, 288 k-points) to 68 s (24 atoms, 64 k-points, spin-polarised, light settings) on 16 vCPUs, summing to 6.8 min.", "r²SCAN+rVV10 relaxation, 2 runs (12 atoms, 147 k-points): 19 s (6 steps) and 29 s (spin-polarised, 5 steps) on 16 vCPUs (Intel Xeon).", "r²SCAN+rVV10 single point with band energies (24 atoms, 144 k-points, bands at 84 k-points, spin-polarised): 1.9 min on 16 vCPUs (Intel Xeon).", "r²SCAN+rVV10 single point with density of states (24 atoms, 36 k-points, 288-point k-mesh for the density of states, spin-polarised): 47 s on 16 vCPUs (Intel Xeon).", "r²SCAN+rVV10+SOC single point with density of states (24 atoms, 36 k-points, 288-point k-mesh for the density of states): 5.1 min on 16 vCPUs (Intel Xeon).", "Together these used 4.2 vCPU-hours."]}}